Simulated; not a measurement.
{"property": "capture of carriers at a defect's level", "host": "bixbyite Sc₂O₃", "formula": "Sc2O3", "space_group": "Ia-3", "defect": "a vacancy of Sc", "symbol": "v_Sc", "level": "(+1/0)", "lies_on": "site 2 of Sc's 2 kinds (6 O at a mean 2.12 Å in the crystal)", "series": ["Capture at the levels of v_Sc in bixbyite Sc₂O₃", "Capture at the (+1/0) level of v_Sc in bixbyite Sc₂O₃, alone and with a neighbouring defect", "Capture at the (+1/0) level of defects on a site of Sc in bixbyite Sc₂O₃", "Capture at the (+1/0) level of a vacancy on a cation's site, in several hosts"], "method": "Every value is calculated by DFT, and not measured, in our plane-wave PAW DFT code. Each is under its method's name: the screened hybrid HSE06; DD-r²SCAN, which is r²SCAN with a share of 1/ε∞ = 0.235 of unscreened exact exchange; the middle-range hybrid HISS; or plain r²SCAN, whose gap is too narrow. The cell has 160 sites, on r²SCAN's lattice, with one mean-value k-point and smooth cutoffs centred on 510 eV (HSE06 and HISS) and 540 eV (DD-r²SCAN and r²SCAN). Each charge's start came from a search of many sites, shapes and spins in r²SCAN and HSE06, on an earlier build. HSE06 relaxed those starts. To find two states that a downhill path joins, one charge's structure is then given the other charge and relaxed. Each method relaxed both states at those spins, and followed each along the line through the minima, with closed shells kept unpolarised. Lower electronic states were searched for at both minima's structures, and not at the other points. The points take a looser SCF tolerance than the default, which moved a test's energy by under 0.2 meV. Where the carrier leaves its orbital on the defect, the difference of the two curves is extended as a straight line. Levels have Kumagai and Oba's correction (Phys. Rev. B 89, 195205), and count from that method's own band edges. The ions beyond the cell are added, as a second vibration that a point charge displaces, to the relaxation energies, Huang–Rhys factors, light, barriers and cross-sections. Cross-sections follow Alkauskas, Yan and Van de Walle (Phys. Rev. B 90, 075202), on each method's anharmonic curves. All take HSE06's electron–phonon coupling with the bands within 26 meV of the edge, uncorrected for the cell's charge, and a point charge's Sommerfeld factor at HSE06's harmonic mean mass. That analysis is by our own code. There is no spin–orbit coupling, dispersion term, vibrational entropy or narrowing of the gap by vibrations.", "lab_check": {"result": "This kind missed most of the marks that were set before it was compared with measurements. Only its levels passed. The figures are HSE06's, mostly for Si, Ge and GaN, and no gate oxide or silicon nitride was checked.", "levels": "Passed in HSE06 and DD-r²SCAN, and missed in the other two. 55 of 57 were found, and missed by 0.13 eV on average (10% of the gap), and by up to 0.67. DD-r²SCAN's missed by 0.13, HISS's by 0.18 and r²SCAN's by 0.28. Differences within a host missed by 0.14 eV, which is 90% of their mean size, though those over 0.2 eV had the right sign in 93% of pairs. The only three in oxides (Ga₂O₃ and ZnO) were all about 0.4 eV too shallow (34 to 71% of their depth). HSE06's gaps of GaN and AlN are 8% too narrow, and the other hybrids' 5 to 16% too wide. Oxides' gaps may be further off.", "relaxation_energies": "Missed. 20 were too large by 0.17 eV on average (53% of the measured mean), as an offset and not a factor, and the other hybrids' were larger still. In GaN about 0.07 eV of that comes from how the measured ones are defined. Changes within a host were good to 28%, and those over 0.1 eV had the right sign in 96% of pairs. Ten phonon energies were 37% too low, largely as they leave out the ions beyond the cell.", "light": "Missed. All 16 energies were too low, by 0.45 eV on average (17%; DD-r²SCAN's missed by 12% and HISS's by 11%) and by up to 1.3 in ZnO, though changes over 0.2 eV within a host all had the right sign. Ten widths in GaN were within 11% on average, but their order was unreliable.", "cross_sections": "Missed badly. 30 of 44 got a value. The 16 that release under three times their relaxation energy were off by a median factor of 10, and by up to 10⁵. The other 14 were off by a median factor of about 6,000, and by up to 10¹⁰ or more, nearly all too low, as were all 7 at attractive centres.", "barriers": "Missed. The cross-sections' own had a value for only 11, which missed by 0.02 eV on average, or as much as their size. Of the 16 classical barriers on the curves, 8 were under 0.1 eV, and the rest were 0.12 to 2.3 eV. So a high barrier or a small cross-section here doesn't show that the real capture is slow."}, "known_error": "A random sample, of 69 levels of 25 defects, was repeated in HSE06 in a cell about twice as large, at one k-point. In gaps over 2 eV the levels moved by 0.3% of the gap on average, the relaxation energies by 1.5% of their mean and the barriers by 5% of theirs. In narrower gaps those were 1.3%, 7% and 27%, the last mostly in a few cases. Cross-sections typically moved under twofold, but at worst by over 10⁵ (in Ge). By the later, fuller set of those repeats, about one in nine distances between the minima, and one in seven Huang–Rhys factors, moved by 10% or more. Searching 26 crossings in all coordinates changed their barriers by about 20% of their mean, and lowered 5 by over 0.1 eV. In a small cell, VASP's HSE06 repeated 172 sums of the two relaxation energies to 0.3% of their mean in the wider gaps, and to 0.5% in the narrower. In one more it ended in another electronic state, and was 55% higher. A barrier that rests on an extended curve is rough. Searching 61 defects again, with three times the random moves, found a lower state at 7 of their 183 stable charges (4%).", "definitions": "Q is the mass-weighted distance along the straight line from the higher charge's minimum (x = 0) to the lower's (x = 1). A charge's relaxation energy is its energy at the other's structure above its own minimum. Its phonon energy is from the cell's curvature along Q about that minimum, and its Huang–Rhys factor counts the phonons in its relaxation. A barrier on the curves is the least classical energy at which the two states meet, with the carrier at its band's edge. Tunnelling or a crossing off the line can make a real activation energy far lower, and a repulsive centre's field adds to it. Marcus's is (released − λ)²/4λ, for the mean relaxation energy λ, where the two are within twofold. A capture is inverted if it releases more than the final charge's relaxation energy. Light's energies are vertical ones, between the level and that band's edge. They're given where they lie in the gap and both charges keep the carrier on the defect, and don't show that it glows. A width is at half height, for a Gaussian. It takes one vibration along the line for all those in the cell, and so is narrower than they would give wherever soft and stiff ones both take part. A cross-section is for direct capture by many phonons alone, into one final structure, and is the coefficient over √(3kT/m), with the density-of-states mass. It leaves out capture through excited or hydrogen-like states, other vibrations, Auger capture and light, so a real one can be far larger. The carrier is taken to be in its band, though many oxides trap holes by themselves. A host's atom between the sites, with an empty site beside it, has sometimes just swung aside by about 1 Å, with its bonds whole. A small v is a vacancy.", "notes_with_values_in_HSE06_unless_they_name_another_method": ["Some of these results are doubtful; see the notes after them."], "band_gap_eV": {"HSE06": 5.71, "DD-r²SCAN": 6.71, "HISS": 6.65, "r²SCAN": 4.44}, "level_above_valence_band_eV": {"HSE06": 0.9, "DD-r²SCAN": 1.49, "HISS": 1.49, "r²SCAN": 0.25}, "distance_between_the_minima_u½Å": {"HSE06": 2.02, "DD-r²SCAN": 2.07, "HISS": 2.12, "r²SCAN": 1.56}, "longest_move_of_an_atom_Å": {"HSE06": 0.17, "DD-r²SCAN": 0.18, "HISS": 0.18, "r²SCAN": 0.13}, "part_of_each_relaxation_energy_from_ions_beyond_the_cell_eV": 0.29, "states": [{"charge": 1, "net_spin_μB": 0, "structure_in_HSE06": "A 6-fold site of Sc is empty. Of the host's other atoms, these have drawn together: O–O from 2.84 to 1.30 Å. Of the host's other atoms, these have drawn apart: Sc–O from 2.16 to 3.09 Å and Sc–O from 2.16 to 3.04 Å.", "relaxation_is_a_rough_one_from_an_extended_curve_in": "r²SCAN", "relaxation_energy_eV": {"HSE06": 0.94, "DD-r²SCAN": 1.15, "HISS": 1.35, "r²SCAN": 0.55}, "phonon_energy_meV": {"HSE06": 42, "DD-r²SCAN": 44, "HISS": 45, "r²SCAN": 35}, "Huang_Rhys_factor": {"HSE06": 19.0, "DD-r²SCAN": 23.0, "HISS": 27.0, "r²SCAN": 11.0}}, {"charge": 0, "net_spin_μB": 1, "structure_in_HSE06": "A 6-fold site of Sc is empty. Of the host's other atoms, these have drawn together: O–O from 2.84 to 1.30 Å. Of the host's other atoms, these have drawn apart: Sc–O from 2.16 to 3.06 Å and Sc–O from 2.16 to 3.06 Å.", "relaxation_energy_eV": {"HSE06": 1.28, "DD-r²SCAN": 1.37, "HISS": 1.44, "r²SCAN": 0.87}, "phonon_energy_meV": {"HSE06": 48, "DD-r²SCAN": 49, "HISS": 49, "r²SCAN": 47}, "Huang_Rhys_factor": {"HSE06": 24.0, "DD-r²SCAN": 26.0, "HISS": 27.0, "r²SCAN": 16.0}}], "electron_capture": {"reaction": "v_Sc(+1) + e⁻ → v_Sc(0)", "centre": "attractive", "energy_released_eV": {"HSE06": 4.81, "DD-r²SCAN": 5.22, "HISS": 5.16, "r²SCAN": 4.19}, "barrier_rests_on_an_extended_curve_in": "HSE06, DD-r²SCAN, HISS and r²SCAN", "barrier_on_the_curves_eV": {"HSE06": "over 2.5", "DD-r²SCAN": "over 2.5", "HISS": "over 2.5", "r²SCAN": "over 2.5"}, "Marcus's_barrier_eV": {"HSE06": "over 2.5", "DD-r²SCAN": "over 2.5", "HISS": "over 2.5", "r²SCAN": "over 2.5"}, "emitted_light_eV": {"HSE06": 3.52, "DD-r²SCAN": 3.85, "HISS": 3.72, "r²SCAN": 3.32}, "its_width_at_0_K_eV": {"HSE06": 0.61, "DD-r²SCAN": 0.63, "HISS": 0.65, "r²SCAN": 0.54}, "absorbed_light_that_frees_the_carrier_eV": {"DD-r²SCAN": 6.37, "HISS": 6.52}, "doubts_on_the_cross_section": "In HSE06 the capture releases over three times its relaxation energy, where one vibration gives far too little, and other routes usually take over. An attractive centre often captures much faster through its hydrogen-like states.", "direct_multiphonon_cross_section_at_300_K_cm²": {"HSE06": "under 1e-24", "DD-r²SCAN": "under 1e-24", "HISS": "under 1e-24", "r²SCAN": "under 1e-24"}, "in_HSE06": {"coupling_eV_per_u½Å": 0.0005, "coupling_taken_at": "v_Sc(0)", "Sommerfeld_factor_at_300_K": 11.0}}, "hole_capture": {"reaction": "v_Sc(0) + h⁺ → v_Sc(+1)", "centre": "neutral", "energy_released_eV": {"HSE06": 0.9, "DD-r²SCAN": 1.49, "HISS": 1.49, "r²SCAN": 0.25}, "barrier_rests_on_an_extended_curve_in": "DD-r²SCAN, HISS and r²SCAN", "barrier_on_the_curves_eV": {"HSE06": 0.0, "DD-r²SCAN": 0.02, "HISS": 0.0, "r²SCAN": 0.05}, "Marcus's_barrier_eV": {"HSE06": 0.01, "DD-r²SCAN": 0.01, "HISS": 0.0, "r²SCAN": 0.08}, "emitted_light_eV": {"DD-r²SCAN": 0.34, "HISS": 0.14}, "absorbed_light_that_frees_the_carrier_eV": {"HSE06": 2.19, "DD-r²SCAN": 2.86, "HISS": 2.93, "r²SCAN": 1.11}, "doubts_on_the_cross_section": "A value over 6.2e-15 cm² passes what s-wave scattering allows at 300 K, so it only shows that the capture is very fast.", "direct_multiphonon_cross_section_at_300_K_cm²": {"HSE06": 1.7e-14, "DD-r²SCAN": 8.3e-15, "HISS": 1.1e-14, "r²SCAN": 1.9e-15}, "its_range_among_the_hybrids_in_decades": 0.3, "in_HSE06": {"coupling_eV_per_u½Å": 0.021, "coupling_taken_at": "v_Sc(+1)", "Sommerfeld_factor_at_300_K": 1.0, "coefficient_at_300_K_cm³_per_s": 7.5e-08, "cross_section_cm²": {"150 K": 2.5e-14, "450 K": 1.3e-14}, "its_activation_energy_near_300_K_eV": -0.02}}, "agreement_between_methods": {"the_level_lies": {"in the gap's lower half": "HSE06, DD-r²SCAN, HISS and r²SCAN"}, "the_lower_barrier_on_the_curves_is": {"the hole's": "HSE06, DD-r²SCAN, HISS and r²SCAN"}, "the_electron's_capture_is": {"inverted": "HSE06, DD-r²SCAN, HISS and r²SCAN"}, "the_hole's_capture_is": {"not inverted": "HSE06 and r²SCAN", "inverted": "DD-r²SCAN and HISS"}, "range_of_λ_among_the_hybrids_as_percent_of_its_mean": 23}, "atoms_in_HSE06": {"orbital_that_takes_the_carrier": "By Löwdin's projections at x = 0.5 and one k-point, which can make like atoms differ, it has 65% on O4 (mostly p), 8% on O7 (mostly p), 7% on O5 (mostly p) and 5% on O6 (mostly p), and 2% on the half of the atoms that is furthest from the defect.", "bonds_and_near_distances_that_change_most_Å_from_+1_to_0": ["Sc3–O4 2.151 → 1.974", "Sc2–O4 2.254 → 2.080", "Sc2–O8 2.081 → 2.218", "Sc1–O9 2.104 → 2.238", "Sc4–O7 2.195 → 2.097", "Sc1–O4 2.134 → 2.037", "O6–O4 2.955 → 3.029", "O5–O6 4.436 → 4.510", "O5–O2 3.377 → 3.444"], "shortest_distances_between_a_vacancy's_neighbours_Å": ["O–O 1.30 → 1.30 (2.84 in the perfect crystal)", "O–O 2.98 → 3.00 (2.74 in the perfect crystal)", "O–O 2.95 → 3.03 (2.73 in the perfect crystal)", "O–O 2.99 → 3.00 (2.74 in the perfect crystal)", "O–O 3.01 → 3.03 (2.73 in the perfect crystal)", "O–O 3.20 → 3.20 (2.73 in the perfect crystal)"], "columns": "atom | place at x = 0, in Å from the defect's middle | move to x = 1, in Å | moments at x = 0 and 1, in μB | Bader charges likewise", "nearest_atoms": ["O1 | -0.46 1.73 -0.41 | -0.03 0.01 -0.02 | 0.47 0.46 | -0.42 -0.44", "O2 | 0.51 1.72 0.46 | -0.03 0.03 -0.03 | 0.44 0.46 | -0.45 -0.44", "O3 | -1.27 -1.16 -1.51 | 0.00 0.00 -0.01 | 0.01 0.01 | -1.38 -1.38", "O4 | 1.22 -1.21 1.54 | 0.05 0.05 -0.02 | -0.80 0.01 | -0.86 -1.38", "O5 | 1.73 -0.85 -1.37 | 0.02 -0.02 -0.06 | -0.04 0.00 | -1.35 -1.36", "O6 | -1.72 -0.86 1.43 | -0.03 0.00 0.00 | -0.03 0.00 | -1.35 -1.36", "Sc1 | -0.50 -2.10 2.45 | 0.14 0.08 -0.07 | 0.00 0.00 | 2.13 2.15", "Sc2 | 2.48 -2.12 -0.08 | -0.10 0.07 0.10 | 0.00 0.00 | 2.14 2.15", "Sc3 | 2.58 0.32 2.19 | -0.08 -0.09 -0.02 | -0.01 0.00 | 2.12 2.11", "O7 | 1.17 -2.98 3.47 | 0.00 -0.07 0.08 | -0.09 0.00 | -1.40 -1.43", "O8 | 3.77 -3.09 -1.40 | 0.00 0.01 0.01 | 0.00 0.00 | -1.42 -1.42", "O9 | -1.55 -3.50 3.63 | 0.02 0.01 -0.01 | 0.00 0.00 | -1.43 -1.43", "Sc4 | -0.01 -4.18 4.88 | 0.01 0.00 -0.01 | 0.00 0.00 | 2.14 2.14"]}, "curves_in_HSE06": {"columns": "x | Q in u½Å | the cell's energy in eV above its own minimum, of v_Sc(+1) | of v_Sc(0). Brackets mark a point that the curve leaves out, as one charge's electrons are changing their state there or before it, and a dash one that wasn't obtained.", "points": ["-1.71 | -3.46 | 2.609 | (5.115)", "-1.26 | -2.55 | 1.404 | (3.798)", "-0.83 | -1.68 | 0.603 | (2.813)", "-0.41 | -0.83 | 0.145 | 1.868", "0.00 | 0.00 | 0.000 | 0.998", "0.25 | 0.51 | 0.053 | 0.577", "0.50 | 1.01 | 0.205 | 0.264", "0.75 | 1.52 | 0.432 | 0.068", "1.00 | 2.02 | 0.649 | 0.000", "1.36 | 2.76 | 0.926 | 0.153", "1.71 | 3.46 | (1.436) | 0.618", "2.05 | 4.15 | – | 1.420", "2.40 | 4.84 | – | 2.624"]}, "host_crystal": {"primitive_cell_Å": ["4.9169 4.9169 4.9169", "4.9169 -4.9169 -4.9169", "-4.9169 4.9169 -4.9169"], "supercell_matrix": [[1, 2, 1], [-2, -1, -1], [-1, 0, 1]], "nearest_image_Å": 13.9, "means_over_directions_in_r²SCAN": {"optical_permittivity": 4.26, "static_permittivity": 15.6, "mean_longitudinal_optical_phonon_meV": 87}, "masses_of_one_band_and_valley_in_HSE06": {"electron": {"density_of_states": 1.1, "harmonic_mean": 1.1}, "hole": {"density_of_states": 6.8, "harmonic_mean": 1.6}}}, "notes_on_the_results": {"notes_with_values_in_HSE06_unless_they_name_another_method": ["In the search for starts v_Sc(+1) had another spin within 0.1 eV, so its spin is undecided.", "In r²SCAN the search's lowest v_Sc(+1) had a net spin of 2 μB, but that method's values here are at HSE06's spin.", "v_Sc(+1) has opposed moments, and may be a broken-symmetry stand-in for its true spin state.", "In HSE06, DD-r²SCAN, HISS and r²SCAN v_Sc(0) changes its electronic state on the way to the conduction band, probably as its remaining hole hops to the carrier's atom. Its curve is extended from before that change.", "In DD-r²SCAN the carrier changes its orbital on the defect between the minima. The curves keep to one orbital, so barriers beyond that change are less sure."]}, "run_times": ["HSE06 relaxation and search for lower electronic states in our DFT code, 3 runs (159 atoms): 27 to 40 s each on one H100.", "HSE06 in our DFT code: both charges' relaxations, the points of both curves, and the searches for lower electronic states (159 atoms): 244 s on one H100.", "HSE06 relaxation of the perfect supercell, and band edges in the primitive cell, in our DFT code (160 atoms): 14 s on one H100.", "HSE06 electron–phonon couplings with the band edges in our DFT code (159 atoms): 204 s on one H100.", "DD-r²SCAN in our DFT code: both charges' relaxations, the points of both curves, and the searches for lower electronic states (159 atoms): 325 s on one H100.", "DD-r²SCAN relaxation of the perfect supercell, and band edges in the primitive cell, in our DFT code (160 atoms): 17 s on one H100.", "HISS in our DFT code: both charges' relaxations, the points of both curves, and the searches for lower electronic states (159 atoms): 322 s on one H100.", "HISS relaxation of the perfect supercell, and band edges in the primitive cell, in our DFT code (160 atoms): 27 s on one H100.", "r²SCAN in our DFT code: both charges' relaxations, the points of both curves, and the searches for lower electronic states (159 atoms): 1,507 s on 32 vCPUs (AMD EPYC 9755).", "r²SCAN relaxation of the perfect supercell, and band edges in the primitive cell, in our DFT code (160 atoms): 42 s on 32 vCPUs (AMD EPYC)."]}